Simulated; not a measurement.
{"formula": "C4H4Li2O6", "space_group": "Cc", "property": "Pockels effect", "method": {"name": "r²SCAN perturbation theory for χ⁽²⁾, the Raman tensors and the Born charges, and r²SCAN+rVV10 finite displacements for the vibrations at Γ, in a clamped cell at 0 K and at low optical frequency", "program": "The DFT code, with our own scripts for combining those by Veithen, Gonze and Ghosez's formula", "known_error": "The error of these figures isn't known, since our tests against measurement counted no such run."}, "notes": ["The groups that contain hydrogen are held in one orientation here. In a real crystal such groups often turn or are disordered, which can average their share of the effect away.", "The remaining notes are on the crystal's structure and ground state.", "The gap in r²SCAN+rVV10 is typically 20 to 30% too narrow, by our tests."], "caution": "Some of these results are doubtful; see the notes after them.", "structure": {"cell": {"a": 9.644, "b": 5.346, "c": 11.136, "beta": 93.75}, "sites": [["Li", "4a", 0, 0.0352, 0], ["Li", "4a", 0.2178, 0.4008, 0.1416], ["H", "4a", 0.1855, 0.084, 0.7068], ["H", "4a", 0.2454, 0.278, 0.4254], ["H", "4a", 0.3162, 0.1074, 0.9201], ["H", "4a", 0.4119, 0.1742, 0.724], ["C", "4a", 0.0331, 0.4762, 0.4408], ["C", "4a", 0.379, 0.0145, 0.2484], ["C", "4a", 0.3874, 0.0341, 0.3875], ["C", "4a", 0.4773, 0.2034, 0.1978], ["O", "4a", 0.0771, 0.2564, 0.4284], ["O", "4a", 0.1003, 0.3506, 0.9946], ["O", "4a", 0.1056, 0.341, 0.7152], ["O", "4a", 0.2436, 0.0694, 0.2016], ["O", "4a", 0.3484, 0.2757, 0.4234], ["O", "4a", 0.4257, 0.392, 0.1439]], "relaxed_in": "r²SCAN+rVV10", "starting_structure": "a measured one from the Crystallography Open Database"}, "values": {"largest_r_pm_per_V": null, "largest_n3r_pm_per_V": null, "largest_n3r_over_the_permittivity_along_the_field_pm_per_V": null}, "ground_state": {"method": "r²SCAN+rVV10", "program": "dft", "energy_above_hull_meV_per_atom": 128, "magnetic_order": "none"}, "notes_on_the_results": {"notes": ["This run failed a check, so its figures are only in these notes, as calculated, and aren't given as values. Most of the result comes from the ions, and a proton lies in a short hydrogen bond. Harmonic vibrations describe such a bond poorly, since they leave out the proton's zero-point motion and tunnelling.", "The electrons' response keeps r²SCAN's own gap, which is about 5.0 eV on its k-mesh, though a mesh can miss the band edges. The cell is clamped, as above its acoustic resonances, so the part that a piezoelectric strain adds is left out.", "r in pm/V, with its electrons' and its ions' parts in brackets, and x along a, y along b and z normal to both: r₁₁ = +2.47 (+0.86, +1.61), r₃₁ = +1.10 (+0.52, +0.59), r₂₃ = +0.64 (−0.07, +0.70), r₂₁ = +0.58 (+0.15, +0.43), r₅₃ = +0.49 (+0.46, +0.03), r₃₃ = +0.44 (+0.32, +0.12), and the other independent entries are smaller.", "The largest coefficient for any polarisation of the light and direction of the field is 2.48 pm/V, for light polarised at θ = 85° from z and φ = 0° from x, and a field along a. The clamped permittivity along that field is 4.44.", "Of that coefficient, taken as positive, the electrons give +0.91 pm/V and the ions +1.58. The ions' largest parts come from the vibrations at 575 cm⁻¹ (+0.38 pm/V, with its kinetic energy 70% on O, 14% on Li and 12% on C), 3101 cm⁻¹ (+0.35 pm/V, with 93% on H) and 235 cm⁻¹ (+0.26 pm/V, with 79% on O and 11% on C).", "The electrons' refractive index n at low frequency is 1.500 for light polarised at θ = 18° from z and φ = 180° from x; 1.567 along b; 1.612 at θ = 72° from z and φ = 0° from x (x lies along a, and z is normal to a and b). A field E changes the refractive index n by −n³rE/2.", "The product n³r reaches 10.3 pm/V, for about the same light and field as r.", "The ratio of n³r to the clamped permittivity along the field reaches 2.32 pm/V, for about the same light and field as r.", "A proton lies in a short hydrogen bond, which harmonic vibrations describe poorly, so the ions' part is rough."]}, "run_times": {"this_property": ["r²SCAN DFPT Raman tensors and χ⁽²⁾ with their ground state (32 atoms, 18 k-points, 32-point k-mesh for the density and further k-points of its own for the field's response): 32 s on 16 vCPUs (AMD EPYC).", "r²SCAN+rVV10 finite-difference Γ-point phonons with their ground state (32 atoms, 30 k-points): 4.4 min on 16 vCPUs (AMD EPYC).", "r²SCAN DFPT permittivity and Born charges with their ground state (32 atoms, 30 k-points, further k-points of its own for the field's response): 12 s on 16 vCPUs (AMD EPYC).", "Together these used 82 vCPU-minutes."]}}